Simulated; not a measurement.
{"series": "AlN with 4 Zn on cation sites and 4 Zr on cation sites, in a cell of 48 formula units, as a film", "what_changes": "the strain", "about": "These values are gathered from the members' own records, and the series may have further members that aren't given here. A pair of members is compared in the methods that have both. The methods disagree on it if two put it in opposite orders, each by more than any stated margin, and it's otherwise too close to tell if one is within that margin. Signs are counted likewise. A percentage is null where the mean size is within the margin. Agreement between methods doesn't show that they're right.", "quantities": [{"quantity": "the wurtzite phase's gap, in eV", "methods_and_checks": ["DFT, from structures that the learned potential PET-MAD proposed. Each semilocal functional has its own relaxations, and any other method is a single point on those of r²SCAN+rVV10. A film is a bulk cell, strained from its own composition's stress-free wurtzite phase. The gap counts a defect's level. The nearest checks against measurements follow. The HSE06 gap, against AlScN, AlBN, AlYN and ZnMgO films: 12% off on 13 values (mark 10%); the changes are 39% off; 7 of 8 go the right way. This missed our marks."], "members": [{"member": "-3%", "r²SCAN+rVV10": 2.68, "r²SCAN": 2.7, "PBEsol": 2.31, "LDA": 2.29, "HSE06": 3.5}, {"member": "-2%", "r²SCAN+rVV10": 2.76, "r²SCAN": 2.78, "PBEsol": 2.39, "LDA": 2.38, "HSE06": 3.57}, {"member": "-1%", "r²SCAN+rVV10": 2.73, "r²SCAN": 2.75, "PBEsol": 2.37, "LDA": 2.35, "HSE06": 3.55}, {"member": "0%", "r²SCAN+rVV10": 2.7, "r²SCAN": 2.72, "PBEsol": 2.34, "LDA": 2.32, "HSE06": 3.53}, {"member": "1%", "r²SCAN+rVV10": 2.67, "r²SCAN": 2.69, "PBEsol": 2.31, "LDA": 2.29, "HSE06": 3.5}, {"member": "2%", "r²SCAN+rVV10": 2.64, "r²SCAN": 2.66, "PBEsol": 2.27, "LDA": 2.25, "HSE06": 3.47}, {"member": "3%", "r²SCAN+rVV10": 2.61, "r²SCAN": 2.63, "PBEsol": 2.24, "LDA": 2.22, "HSE06": 3.43}], "agreement": {"margin": 0.03, "all methods": {"on_each_member's_sign": {"agree": 7, "disagree": 0}, "on_each_pair's_order": {"agree": 13, "disagree": 0, "too_close_to_tell": 8}}, "r²SCAN against r²SCAN+rVV10": {"on_each_member's_sign": {"agree": 7, "disagree": 0}, "on_each_pair's_order": {"agree": 14, "disagree": 0, "too_close_to_tell": 7}, "mean_difference": 0.02, "mean_absolute_difference_as_percent_of_the_mean_size": 0.7, "mean_absolute_difference_in_changes_between_members_as_percent_of_their_mean_size": 0.0}, "PBEsol against r²SCAN+rVV10": {"on_each_member's_sign": {"agree": 7, "disagree": 0}, "on_each_pair's_order": {"agree": 14, "disagree": 0, "too_close_to_tell": 7}, "mean_difference": -0.366, "mean_absolute_difference_as_percent_of_the_mean_size": 13.6, "mean_absolute_difference_in_changes_between_members_as_percent_of_their_mean_size": 9.1}, "LDA against r²SCAN+rVV10": {"on_each_member's_sign": {"agree": 7, "disagree": 0}, "on_each_pair's_order": {"agree": 14, "disagree": 0, "too_close_to_tell": 7}, "mean_difference": -0.384, "mean_absolute_difference_as_percent_of_the_mean_size": 14.3, "mean_absolute_difference_in_changes_between_members_as_percent_of_their_mean_size": 9.1}, "HSE06 against r²SCAN+rVV10": {"on_each_member's_sign": {"agree": 7, "disagree": 0}, "on_each_pair's_order": {"agree": 13, "disagree": 0, "too_close_to_tell": 8}, "mean_difference": 0.823, "mean_absolute_difference_as_percent_of_the_mean_size": 30.7, "mean_absolute_difference_in_changes_between_members_as_percent_of_their_mean_size": 13.6}}}, {"quantity": "the barrier to uniform reversal by the layered hexagonal structure, in meV per formula unit", "methods_and_checks": ["DFT, from structures that the learned potential PET-MAD proposed. Each semilocal functional has its own relaxations, and any other method is a single point on those of r²SCAN+rVV10. A film is a bulk cell, strained from its own composition's stress-free wurtzite phase. A barrier is its top over the starting state, so it leaves out the larger climb from any lower structure on the way. Barriers have no measured values. The nearest checks against measurements follow, for r²SCAN+rVV10. The steepest slope of a uniform reversal's energy against its polarisation, in stress-free cells, against alloy films' coercive fields: 4.0 times as large on 9 values (mark 50%). This missed our marks. In clamped AlScN it's 6 times. Films switch by nuclei and moving walls. That slope's relative changes, against those of coercive fields: the changes are 39% off; 12 of 14 go the right way. This met our marks."], "members": [{"member": "-3%", "r²SCAN+rVV10": 584.9, "r²SCAN": 581.4, "PBEsol": 547.6, "LDA": 566.1, "HSE06": 577.3}, {"member": "-2%", "r²SCAN+rVV10": 504.9, "r²SCAN": 504.8, "PBEsol": 466.7, "LDA": 481.2, "HSE06": 498.1}, {"member": "-1%", "r²SCAN+rVV10": 428.9, "r²SCAN": 431.2, "PBEsol": 391.3, "LDA": 402.1, "HSE06": 423.2}, {"member": "0%", "r²SCAN+rVV10": 358.0, "r²SCAN": 362.3, "PBEsol": 321.6, "LDA": 329.1, "HSE06": 353.6}, {"member": "1%", "r²SCAN+rVV10": 292.0, "r²SCAN": 297.8, "PBEsol": 257.3, "LDA": 261.8, "HSE06": 288.8}, {"member": "2%", "r²SCAN+rVV10": 230.4, "r²SCAN": 237.4, "PBEsol": 197.8, "LDA": 199.7, "HSE06": 228.3}, {"member": "3%", "r²SCAN+rVV10": 172.6, "r²SCAN": 180.4, "PBEsol": 142.5, "LDA": 142.2, "HSE06": 171.6}], "agreement": {"margin": 2.0, "all methods": {"on_each_member's_sign": {"agree": 7, "disagree": 0}, "on_each_pair's_order": {"agree": 21, "disagree": 0}}, "r²SCAN against r²SCAN+rVV10": {"on_each_member's_sign": {"agree": 7, "disagree": 0}, "on_each_pair's_order": {"agree": 21, "disagree": 0}, "mean_difference": 3.37, "mean_absolute_difference_as_percent_of_the_mean_size": 1.2, "mean_absolute_difference_in_changes_between_members_as_percent_of_their_mean_size": 2.7}, "PBEsol against r²SCAN+rVV10": {"on_each_member's_sign": {"agree": 7, "disagree": 0}, "on_each_pair's_order": {"agree": 21, "disagree": 0}, "mean_difference": -35.3, "mean_absolute_difference_as_percent_of_the_mean_size": 9.6, "mean_absolute_difference_in_changes_between_members_as_percent_of_their_mean_size": 1.9}, "LDA against r²SCAN+rVV10": {"on_each_member's_sign": {"agree": 7, "disagree": 0}, "on_each_pair's_order": {"agree": 21, "disagree": 0}, "mean_difference": -27.1, "mean_absolute_difference_as_percent_of_the_mean_size": 7.4, "mean_absolute_difference_in_changes_between_members_as_percent_of_their_mean_size": 2.7}, "HSE06 against r²SCAN+rVV10": {"on_each_member's_sign": {"agree": 7, "disagree": 0}, "on_each_pair's_order": {"agree": 21, "disagree": 0}, "mean_difference": -4.4, "mean_absolute_difference_as_percent_of_the_mean_size": 1.2, "mean_absolute_difference_in_changes_between_members_as_percent_of_their_mean_size": 1.6}}}, {"quantity": "the barrier on the lowest free path found, in meV per formula unit", "methods_and_checks": ["DFT, from structures that the learned potential PET-MAD proposed. Each semilocal functional has its own relaxations, and any other method is a single point on those of r²SCAN+rVV10. A film is a bulk cell, strained from its own composition's stress-free wurtzite phase. A barrier is its top over the starting state, so it leaves out the larger climb from any lower structure on the way. On a free path the rows of atoms needn't reverse in step, so its barrier depends on the cell's size. The main method is r²SCAN+rVV10. The other methods have only the saddle that is highest in the main one. Barriers have no measured values. The nearest checks against measurements follow, for r²SCAN+rVV10. The steepest slope of a uniform reversal's energy against its polarisation, in stress-free cells, against alloy films' coercive fields: 4.0 times as large on 9 values (mark 50%). This missed our marks. In clamped AlScN it's 6 times. Films switch by nuclei and moving walls. That slope's relative changes, against those of coercive fields: the changes are 39% off; 12 of 14 go the right way. This met our marks."], "members": [{"member": "-3%", "r²SCAN+rVV10": 96.9, "r²SCAN": 91.7, "PBEsol": 95.9, "LDA": 100.2, "HSE06": 92.2}, {"member": "-2%", "r²SCAN+rVV10": 93.1, "r²SCAN": 88.6, "PBEsol": 90.6, "LDA": 94.6, "HSE06": 88.5}, {"member": "-1%", "r²SCAN+rVV10": 87.3, "r²SCAN": 83.3, "PBEsol": 85.0, "LDA": 88.8, "HSE06": 83.1}, {"member": "0%", "r²SCAN+rVV10": 87.2, "r²SCAN": 83.5, "PBEsol": 85.7, "LDA": 88.8, "HSE06": 84.2}, {"member": "1%", "r²SCAN+rVV10": 80.6, "r²SCAN": 78.0, "PBEsol": 77.3, "LDA": 79.9, "HSE06": 78.2}, {"member": "2%", "r²SCAN+rVV10": 74.4, "r²SCAN": 72.5, "PBEsol": 70.5, "LDA": 72.5, "HSE06": 72.5}, {"member": "3%", "r²SCAN+rVV10": 67.5, "r²SCAN": 66.1, "PBEsol": 62.9, "LDA": 64.5, "HSE06": 65.8}], "agreement": {"margin": 2.0, "all methods": {"on_each_member's_sign": {"agree": 7, "disagree": 0}, "on_each_pair's_order": {"agree": 20, "disagree": 0, "too_close_to_tell": 1}}, "r²SCAN against r²SCAN+rVV10": {"on_each_member's_sign": {"agree": 7, "disagree": 0}, "on_each_pair's_order": {"agree": 20, "disagree": 0, "too_close_to_tell": 1}, "mean_difference": -3.33, "mean_absolute_difference_as_percent_of_the_mean_size": 4.0, "mean_absolute_difference_in_changes_between_members_as_percent_of_their_mean_size": 13.6}, "PBEsol against r²SCAN+rVV10": {"on_each_member's_sign": {"agree": 7, "disagree": 0}, "on_each_pair's_order": {"agree": 20, "disagree": 0, "too_close_to_tell": 1}, "mean_difference": -2.73, "mean_absolute_difference_as_percent_of_the_mean_size": 3.3, "mean_absolute_difference_in_changes_between_members_as_percent_of_their_mean_size": 12.5}, "LDA against r²SCAN+rVV10": {"on_each_member's_sign": {"agree": 7, "disagree": 0}, "on_each_pair's_order": {"agree": 20, "disagree": 0, "too_close_to_tell": 1}, "mean_difference": 0.329, "mean_absolute_difference_as_percent_of_the_mean_size": 2.3, "mean_absolute_difference_in_changes_between_members_as_percent_of_their_mean_size": 21.2}, "HSE06 against r²SCAN+rVV10": {"on_each_member's_sign": {"agree": 7, "disagree": 0}, "on_each_pair's_order": {"agree": 20, "disagree": 0, "too_close_to_tell": 1}, "mean_difference": -3.21, "mean_absolute_difference_as_percent_of_the_mean_size": 3.8, "mean_absolute_difference_in_changes_between_members_as_percent_of_their_mean_size": 12.2}}}, {"quantity": "the polarisation that reverses by the layered hexagonal structure, in μC/cm²", "methods_and_checks": ["DFT, from structures that the learned potential PET-MAD proposed. Each semilocal functional has its own relaxations, and any other method is a single point on those of r²SCAN+rVV10. A film is a bulk cell, strained from its own composition's stress-free wurtzite phase. The nearest checks against measurements follow, for r²SCAN+rVV10. The polarisation, against the remanent one of AlScN, AlBN, AlYN, AlGdN, GaScN and ZnMgO films: 7% off on 15 values (mark 10%); the changes are 37% off; 6 of 6 go the right way. This met our marks."], "members": [{"member": "-3%", "r²SCAN+rVV10": 141.5, "r²SCAN": 141.0, "PBEsol": 140.9, "LDA": 143.2}, {"member": "-2%", "r²SCAN+rVV10": 135.8, "r²SCAN": 135.5, "PBEsol": 135.1, "LDA": 137.2}, {"member": "-1%", "r²SCAN+rVV10": 130.4, "r²SCAN": 130.2, "PBEsol": 129.5, "LDA": 131.4}, {"member": "0%", "r²SCAN+rVV10": 125.2, "r²SCAN": 125.0, "PBEsol": 124.0, "LDA": 125.8}, {"member": "1%", "r²SCAN+rVV10": 120.0, "r²SCAN": 120.0, "PBEsol": 118.6, "LDA": 120.3}, {"member": "2%", "r²SCAN+rVV10": 114.9, "r²SCAN": 115.1, "PBEsol": 113.2, "LDA": 114.7}, {"member": "3%", "r²SCAN+rVV10": 109.7, "r²SCAN": 110.0, "PBEsol": 107.6, "LDA": 108.8}], "agreement": {"margin": 0.3, "all methods": {"on_each_member's_sign": {"agree": 7, "disagree": 0}, "on_each_pair's_order": {"agree": 21, "disagree": 0}}, "r²SCAN against r²SCAN+rVV10": {"on_each_member's_sign": {"agree": 7, "disagree": 0}, "on_each_pair's_order": {"agree": 21, "disagree": 0}, "mean_difference": -0.1, "mean_absolute_difference_as_percent_of_the_mean_size": 0.2, "mean_absolute_difference_in_changes_between_members_as_percent_of_their_mean_size": 2.4}, "PBEsol against r²SCAN+rVV10": {"on_each_member's_sign": {"agree": 7, "disagree": 0}, "on_each_pair's_order": {"agree": 21, "disagree": 0}, "mean_difference": -1.23, "mean_absolute_difference_as_percent_of_the_mean_size": 1.0, "mean_absolute_difference_in_changes_between_members_as_percent_of_their_mean_size": 4.7}, "LDA against r²SCAN+rVV10": {"on_each_member's_sign": {"agree": 7, "disagree": 0}, "on_each_pair's_order": {"agree": 21, "disagree": 0}, "mean_difference": 0.557, "mean_absolute_difference_as_percent_of_the_mean_size": 0.7, "mean_absolute_difference_in_changes_between_members_as_percent_of_their_mean_size": 7.9}}}]}